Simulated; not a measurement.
{"formula": "K4Nb2S11", "space_group": "Pca2_1", "property": "the band gap in the modified Becke–Johnson potential, a semilocal stand-in for a hybrid", "method": {"name": "the mBJ potential, starting from the crystal as relaxed in r²SCAN+rVV10", "program": "VASP 6.6.1", "run_in": "mBJ", "in_general": "Tran and Blaha's potential (2009) is made for gaps. It is self-consistent on the ground state's structure and magnetic order, without spin–orbit coupling. In our tests against measured gaps, it erred by 0.2 eV without bias for 29 common s–p semiconductors, where r²SCAN was 0.55 too low. mBJ averaged 0.7 too low for wide-gap insulators, 0.4 for empty d shells and 1.3 for copper(I). Open d shells can be far off. VASP gives the potential and its levels, and our own scripts find the band edges.", "caveats": ["The authors of mBJ fitted its two parameters to the measured band gaps of 23 solids, and this crystal may have been among them."]}, "structure": {"cell": {"a": 13.093, "b": 7.417, "c": 17.83}, "sites": [["K", "4a", 0.038, 0.2102, 0], ["K", "4a", 0.0853, 0.1824, 0.2973], ["K", "4a", 0.2121, 0.8024, 0.1504], ["K", "4a", 0.226, 0.6494, 0.8983], ["Nb", "4a", 0.0635, 0.259, 0.7453], ["Nb", "4a", 0.1211, 0.2046, 0.5562], ["S", "4a", 0.0192, 0.4737, 0.6432], ["S", "4a", 0.0221, 0.0237, 0.6498], ["S", "4a", 0.0478, 0.7609, 1.0016], ["S", "4a", 0.0608, 0.4025, 0.4502], ["S", "4a", 0.0836, 0.7463, 0.309], ["S", "4a", 0.1023, 0.5817, 0.7313], ["S", "4a", 0.1636, 0.0113, 0.8003], ["S", "4a", 0.184, 0.2559, 0.8538], ["S", "4a", 0.1904, 0.9745, 0.493], ["S", "4a", 0.2355, 0.415, 0.0725], ["S", "4a", 0.2473, 0.2347, 0.6604]], "relaxed_in": "r²SCAN+rVV10", "starting_structure": "a measured one from the Crystallography Open Database"}, "values": {"band_gap_in_mBJ_in_eV": 1.92, "excess_of_the_least_direct_gap_over_the_band_gap_in_mBJ_in_eV": 0}, "notes_on_the_results": {"notes": ["Band gap in mBJ, by VASP, on the structure that r²SCAN+rVV10 gave: 1.92 eV, direct, at the zone-boundary point k = (0, 0.5, 0). Here k is in the reciprocal axes of the conventional cell.", "The potential's strength c, which follows from the cell's mean of |∇ρ|/ρ, is 1.30. Becke and Johnson's own potential has c = 1.", "Band gap in r²SCAN+rVV10 itself, by our DFT code in the ground state: 1.62 eV, direct, at the zone-boundary point k = (0, 0.5, 0)."]}, "run_times": {"this_calculation": ["VASP, mBJ ground state and band-edge search (68 atoms, 6 k-points): 4.0 h on 16 vCPUs (AMD EPYC)."]}}